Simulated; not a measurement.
{"formula": "K2Cr2GeSe6", "space_group": "C2/m", "property": "band gap", "method": {"name": "HSE06, without phonons or spin–orbit coupling", "program": "dft", "known_error": "In our tests on 44 magnetic insulators of 3d metals, HSE06 missed the measured gap, mostly an edge of absorption, by 0.7 eV on average, and was usually too wide."}, "notes": ["Whether the gap is direct is judged in the zone of the magnetic cell, which is twice as large as the crystal's primitive cell and folds its bands.", "HSE06 can open a false gap in a magnetic chalcogenide, pnictide or intermetallic compound of V, Cr, Fe, Co or Ni that is really a metal, or make a real gap far too wide: in one of our tests three times the measured one.", "The remaining notes are on the crystal's structure and ground state.", "r²SCAN+rVV10 can choose the wrong magnetic order, or give one to a crystal that really has none."], "structure": {"cell": {"a": 6.422, "b": 11.116, "c": 7.963, "beta": 105.42}, "sites": [["K", "4g", 0, 0.1674, 0], ["Cr", "4h", 0, 0.3326, 0.5], ["Ge", "2c", 0, 0, 0.5], ["Se", "4i", 0.2744, 0, 0.3182], ["Se", "8j", 0.2291, 0.1671, 0.6806]], "relaxed_in": "r²SCAN+rVV10", "starting_structure": "a calculated one from the Alexandria database"}, "values": {"band_gap_eV": 1.32, "gap_type": "indirect", "least_direct_gap_eV": 1.57}, "ground_state": {"method": "r²SCAN+rVV10", "program": "dft", "energy_above_hull_meV_per_atom": 39, "band_gap_eV": 0.95, "magnetic_order": "antiferromagnetic"}, "run_times": {"this_property": ["HSE06 single point with band energies (22 atoms, 18 k-points, bands at 7 k-points, spin-polarised): 82 s on 32 vCPUs (Intel Xeon).", "PBEsol+U single point (22 atoms, 9 k-points, spin-polarised): 27 s on 4 vCPUs (Intel Xeon).", "HSE06 single point (22 atoms, 18 k-points, spin-polarised): 2.1 min on 16 vCPUs (Intel Xeon).", "Together these used 79 vCPU-minutes."]}}